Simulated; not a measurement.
{"formula": "YSc(AsO4)2", "space_group": "I-4m2", "property": "lattice thermal conductivity", "of": {"temperature_K": 300}, "method": {"name": "the phonons' Boltzmann equation with three-phonon, four-phonon and isotope scattering, and wave-like tunnelling between branches, on forces from r²SCAN", "program": "The DFT code, phono3py 4.13 and FourPhonon 1.3, with our own scripts for the force constants", "known_error": "In our test of r²SCAN near 300 K on 44 crystals that are bonded in three dimensions, it lay typically 13% above single crystals' measured values and 50% above polycrystals', and one in ten was off by a factor of 2."}, "notes": ["Y and Sc are ordered here on sites with like surroundings, over which a real sample may mix them at random. The conductivity is the ordered model's. Scattering by disorder is left out, so the disordered alloy's may be several times lower, above all where it mixes unlike masses.", "The conductivity is a mean over directions, for the perfect lattice as it is at 0 K, whether or not that survives to this temperature.", "The force constants were fitted to the forces in 118 randomly displaced supercells, with Born charges found by perturbation theory with r²SCAN.", "The strongest bonds set the cubic forces' share, which says little of a loosely held atom.", "The carriers' medians are weighted by the heat that each mode carries, and that of the free path needn't be the product of the other two. These medians follow whichever modes still carry the heat, so more scattering can raise them.", "Branches are counted from the lowest at each wavevector.", "The phonons' mesh has 686 wavevectors, and a listed mode's share of the heat is that of all its equivalent wavevectors together. The modes nearest Γ also stand for the longer waves that the mesh misses, so their shares, and those of the lowest frequencies, depend on the mesh.", "Tunnelling between branches is in the conductivity, and is left out of the shares of the heat and of the medians.", "An element's sites are numbered in the order in which the structure lists them.", "Wavevectors q are in the reciprocal axes of the conventional cell.", "The remaining notes are on the crystal's structure and ground state.", "The gap in r²SCAN is typically 20 to 30% too narrow, by our tests."], "values": {"conductivity_W_per_m_K": 7.1, "conductivity_by_axis_W_per_m_K": {"a": 6.6, "b": 6.6, "c": 8.2}, "isotopically_pure_conductivity_W_per_m_K": 7.1, "conductivity_in_100_nm_grains_W_per_m_K": 5.1, "conductivity_by_axis_within_one_100_nm_grain_W_per_m_K": {"a": 4.7, "b": 4.7, "c": 6.0}, "frequency_below_which_heat_is_carried_in_100_nm_grains_cm-1": {"50%": 93, "90%": 242}, "percent_of_heat_by_the_lowest_three_branches_in_100_nm_grains": 63, "lattice_thermal_diffusivity_mm2_per_s": 2.9, "isochoric_heat_capacity_MJ_per_m3_K": 2.45, "heat_carriers": {"median_free_path_nm": 27, "median_speed_km_per_s": 3.5, "median_lifetime_ps": 6.8, "percent_of_heat_capacity_that_carries_half_the_heat": 1.3}, "frequency_below_which_heat_is_carried_cm-1": {"50%": 79, "90%": 207}, "percent_of_heat_by_frequency_cm-1": {"0 to 50": 22, "50 to 100": 44, "100 to 150": 14, "150 to 200": 9, "200 to 250": 4, "250 to 300": 2, "over 300": 5}, "percent_of_heat_by_branch": {"1": 34, "2": 22, "3": 15, "4": 4, "5": 2, "6": 3, "7 to 36": 18}, "modes_that_carry_the_most_heat": [{"branch": 3, "at": "q = (1/7, 0, 1/7)", "equivalent_wavevectors": 8, "frequency_cm-1": 79, "speed_km_per_s": 7.6, "lifetime_ps": 8.8, "percent_of_heat": 3.9}, {"branch": 2, "at": "q = (1/7, 0, 0)", "equivalent_wavevectors": 4, "frequency_cm-1": 28, "speed_km_per_s": 4.0, "lifetime_ps": 55, "percent_of_heat": 3.8}, {"branch": 1, "at": "q = (1/7, 0, 1/7)", "equivalent_wavevectors": 8, "frequency_cm-1": 34, "speed_km_per_s": 3.5, "lifetime_ps": 35, "percent_of_heat": 3.5}, {"branch": 1, "at": "q = (1/7, 0, 0)", "equivalent_wavevectors": 4, "frequency_cm-1": 16, "speed_km_per_s": 2.3, "lifetime_ps": 140, "percent_of_heat": 3.3}, {"branch": 3, "at": "q = (1/7, 0, 0)", "equivalent_wavevectors": 4, "frequency_cm-1": 50, "speed_km_per_s": 7.1, "lifetime_ps": 14, "percent_of_heat": 2.9}, {"branch": 3, "at": "q = (0, 0, 1/7)", "equivalent_wavevectors": 2, "frequency_cm-1": 66, "speed_km_per_s": 8.4, "lifetime_ps": 14, "percent_of_heat": 2.3}, {"branch": 2, "at": "q = (1/7, 0, 1/7)", "equivalent_wavevectors": 8, "frequency_cm-1": 46, "speed_km_per_s": 4.4, "lifetime_ps": 14, "percent_of_heat": 2.1}, {"branch": 3, "at": "q = (1/7, 1/7, 1/7)", "equivalent_wavevectors": 8, "frequency_cm-1": 88, "speed_km_per_s": 7.1, "lifetime_ps": 5.7, "percent_of_heat": 2.0}], "heat_capacity_weighted_anharmonic_linewidth_percent_of_frequency": 2.0, "cubic_forces_at_classical_thermal_displacements_percent_of_harmonic": 14, "four_phonon_percent_of_heat_carrying_phonons_scattering": 7, "tunnelling_percent_of_conductivity": 6}, "structure": {"cell": {"a": 6.917, "c": 6.192}, "sites": [["Y", "2a", 0, 0, 0], ["Sc", "2c", 0, 0.5, 0.25], ["As", "2b", 0, 0, 0.5], ["As", "2d", 0, 0.5, 0.75], ["O", "8i", 0.1878, 0, 0.6749], ["O", "8i", 0.3205, 0, 0.0669]], "relaxed_in": "r²SCAN", "starting_structure": "a calculated one from the Alexandria database"}, "ground_state": {"method": "r²SCAN", "program": "dft", "energy_above_hull_meV_per_atom": 19, "magnetic_order": "none"}, "notes_on_the_results": {"notes": ["The conductivity would be 8% higher without four-phonon scattering, and unchanged in the relaxation-time approximation.", "Our own correction for the longest sound waves, which phono3py's mesh samples poorly, gives 12% of the conductivity.", "The grains' walls are taken to scatter every phonon. The conductivity in grains includes 0.44 W/(m K) of tunnelling, which was calculated again with the walls' scattering added to the modes' widths. The values by axis within one grain include tunnelling.", "Tunnelling isn't calculated again for the mean values without four-phonon scattering and with one isotope of each element, but is held at 0.43 W/(m K).", "By the fitted force constants, the lowest optical mode at Γ is 88 cm⁻¹, moving the atoms mostly perpendicular to c, with 100% of its kinetic energy on O (60% on O2 and 40% on O1); and the lowest mode of the waves that double the cell, at the zone-boundary point q = (0, 0, 1), is 74 cm⁻¹, moving the atoms mostly perpendicular to c, with 37% of its kinetic energy on As (24% on As2 and 13% on As1), 28% on Y, 24% on O (15% on O2) and 11% on Sc. A mode can be low because its atoms are heavy, so these shares needn't show which atom is held most loosely.", "A separate calculation of its harmonic spectrum, by frozen waves, found no imaginary mode at its own wavevectors."]}, "run_times": {"this_property": ["Drawing of randomly displaced supercells: 2 s on 4 vCPUs (Intel Xeon).", "r²SCAN single point, 62 runs: from 12 s (48 atoms, 4 k-points) to 25 s (48 atoms, 2×2×2 k-mesh) on 4 vCPUs (AMD EPYC), summing to 20 min.", "r²SCAN single point, 60 runs: from 6 s to 13 s (both of those: 48 atoms, 12 k-points) on 16 vCPUs, summing to 9.2 min.", "r²SCAN DFPT permittivity and Born charges with their ground state (12 atoms, 4×4×4 k-mesh, further k-points of its own for the field's response): 19 s on 4 vCPUs (AMD EPYC).", "phono3py and FourPhonon, phonon Boltzmann transport with three-phonon scattering and randomly sampled four-phonon processes, after a fit of force constants to given forces (12 atoms, 686 three-phonon q-points): 3.0 min on 16 vCPUs (AMD EPYC).", "Together these used 4.6 vCPU-hours."]}}